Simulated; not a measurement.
{"formula": "FeTi2O5", "space_group": "Cmcm", "property": "refractive index and optical absorption", "method": {"name": "r²SCAN+U by independent particles, moved to HSE06's gap, without excitons, local fields, phonons or spin–orbit coupling", "program": "dft", "known_error": "We have no test on magnets, and in our tests on 54 other crystals with direct gaps over 1.2 eV, it missed the refractive index measured below the gap by 3% on average."}, "notes": ["In a magnet one shift for all transitions is crude, and those within an ion's own shell, which colour many such crystals, are missing.", "The onsets share the error of HSE06's gap. In our tests on 44 magnetic insulators of 3d metals, HSE06 missed the measured gap, mostly an edge of absorption, by 0.7 eV on average, and was usually too wide.", "The remaining notes are on the crystal's structure and ground state.", "In our tests on oxides, the gap in r²SCAN with a U missed measured ones by 0.5 eV on average, and was about as often too wide as too narrow.", "r²SCAN+U can choose the wrong magnetic order, or give one to a crystal that really has none."], "caution": "Some of these results are doubtful; see the notes after them.", "values": {"refractive_index_at_long_wavelengths": 2.27, "electronic_permittivity": 5.15, "refractive_index_at_589_nm": 2.49, "refractive_index_at_589_nm_by_polarisation": {"along a": 2.4, "along b": 2.58, "along c": 2.49}, "birefringence_at_long_wavelengths": 0.139, "birefringence_at_589_nm": 0.18, "abbe_number": null, "onset_of_direct_absorption_at_1_per_μm_eV": 2.03, "onset_above_band_gap_eV": 0.06, "onset_of_direct_absorption_at_10_per_μm_eV": 3.97, "direct_absorption_at_589_nm_per_μm": 1.9, "efficiency_of_an_ideal_solar_cell_0.5_μm_thick_by_direct_absorption_percent": 20.3}, "structure": {"cell": {"a": 3.739, "b": 9.825, "c": 10.13}, "sites": [["Fe", "4c", 0, 0.1917, 0.25], ["Ti", "8f", 0, 0.1338, 0.5666], ["O", "4c", 0, 0.7939, 0.25], ["O", "8f", 0, 0.0455, 0.1116], ["O", "8f", 0, 0.3137, 0.0583]], "relaxed_in": "r²SCAN+U (U = 2.5 eV on Fe and 1.4 eV on Ti)", "starting_structure": "a calculated one from the Materials Project"}, "ground_state": {"method": "r²SCAN+U", "program": "dft", "energy_above_hull_meV_per_atom": 2, "magnetic_order": "antiferromagnetic"}, "notes_on_the_results": {"notes": ["Every transition is moved up by 0.50 eV, which makes the least direct gap 2.00 eV, as in HSE06. The band gap in HSE06 is 1.97 eV, and without phonons nothing is absorbed between the two.", "The transition across r²SCAN+U's least direct gap is weak: its Kane energy 2|p|²/m is 0.03 eV, as a mean over polarisations (0.00 along a, 0.10 along b and 0.00 along c). No transition at that point up to 3.0 eV higher has a mean Kane energy of 1 eV.", "Some polarisation reaches 1 per μm at 2.00 eV, and at 2.13 eV all of them do, a spread of 0.12 eV. By axis, it is first reached at 2.13 eV along a, 2.00 eV along b and 2.10 eV along c.", "Up to 9 eV, the mean ε₂, smoothed, has peaks of 1.2 at 2.7 eV, 5.9 at 5.3 eV and 6.1 at 7.7 eV.", "Light of 589 nm lies above the direct gap, so the index there is the real part of a complex one, which we haven't tested and which can change fast with the wavelength. The mean index rises by 0.1116 from 656 to 486 nm, for an Abbe number of 13.4, which doesn't count, since the crystal absorbs at or near those wavelengths.", "Sunlight (AM1.5G) offers 15.2 mA/cm² above the band gap of 1.97 eV, of which a film 500 nm thick on a mirror, with no reflection at its front, absorbs 13.2. With only the radiative loss of a perfect absorber with that gap, a film's efficiency would be 20.3%.", "The order of its spins splits polarisations that the given structure makes alike, so the spread of the onsets is unsure, and the birefringence may owe something to that order."]}, "run_times": {"this_property": ["HSE06 single point with band energies (32 atoms, 24 k-points, bands at 1 k-point, spin-polarised): 7.6 min on 16 vCPUs (AMD EPYC).", "r²SCAN+U single point with independent-particle optics, 2 runs (32 atoms, 96 k-points, spin-polarised): 41 s (1 k-point for the optics, 104 empty bands) and 27 min (145 empty bands) on 16 vCPUs (AMD EPYC).", "Together these used 9.3 vCPU-hours."]}}